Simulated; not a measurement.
{"formula": "LaNpCl6", "space_group": "P-6", "property": "Bader charges", "method": {"name": "r²SCAN+U (U = 1 eV on Np), with Bader's analysis of the density", "program": "our DFT code", "known_error": "In our tests on over 100 crystals, our DFT code's and VASP's mean charges of an element differed by 0.01 e in the median, and by about 0.3 e at most, in perchlorates, where our DFT code's match a calculation with all the electrons."}, "notes": ["A Bader charge is not an oxidation state: in a salt it's usually smaller, and in an alloy it also counts how the atoms share the space.", "Our own script averages the atoms' charges, and gives any maximum of the density on a bond between two like atoms of a non-metal or metalloid to those atoms.", "The values leave out spin–orbit coupling.", "The remaining notes are on the crystal's structure and ground state.", "The ground state's moments on neptunium are the spins alone, without the orbital moments that spin–orbit coupling brings. The real moments on neptunium, and their order, may be quite different, or they may vanish.", "With spin–orbit coupling a gap in r²SCAN+U is usually too narrow, so it needn't be nearer the real one than the gap without.", "r²SCAN+U can choose the wrong magnetic order, or give one to a crystal that really has none."], "caution": "The crystal's structure or ground state is in some doubt; see the notes after the results.", "structure": {"cell": {"a": 7.511, "c": 4.343}, "sites": [["La", "1a", 0, 0, 0], ["Np", "1d", "1/3", "2/3", 0.5], ["Cl", "3j", 0.0575, 0.4219, 0], ["Cl", "3k", 0.2785, 0.2505, 0.5]], "relaxed_in": "r²SCAN+U (U = 1 eV on Np)", "starting_structure": "a calculated one from the Open Quantum Materials Database"}, "values": {"mean_charges_e": {"La": 2.14, "Np": 2.14, "Cl": -0.71}, "mean_basin_volumes_Å3": {"La": 19.6, "Np": 19.9, "Cl": 27.4}}, "ground_state": {"method": "r²SCAN+U", "program": "our DFT code", "energy_above_hull_meV_per_atom": 1, "magnetic_order": "ferromagnetic", "kind_of_order_is_decided_in_this_method": false}, "notes_on_the_results": {"notes": ["The basins leave out 4% of the cell, where the density is under 0.001 electrons per bohr³.", "The remaining notes are on the crystal's structure and ground state.", "The magnetic order is undecided, since the lowest states are too close to rank with confidence.", "The gap depends on the order: in r²SCAN+U and on the same k-points, another state, with opposed spins and no net moment, has a gap that is 0.13 eV wider.", "An order of the f orbitals shifts atoms by up to 0.02 Å, which is averaged out in the structure that is given."]}, "run_times": {"this_property": ["Our DFT code, r²SCAN+U single point with Bader charges (8 atoms, 288 k-points, spin-polarised): 38 s on 16 vCPUs (Intel Xeon)."]}}